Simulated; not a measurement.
{"material": "In₀.₃₁₂₅Al₀.₄₃₇₅Ga₀.₂₅N/In₀.₁₈₇₅Ga₀.₈₁₂₅N on ZnO(0001)", "family": "junctions of wurtzite nitrides and oxides", "design": {"substrate": "ZnO", "face": "0001", "first": "In0.3125Al0.4375Ga0.25N", "second": "In0.1875Ga0.8125N"}, "junction": "In₀.₃₁₂₅Al₀.₄₃₇₅Ga₀.₂₅N/In₀.₁₈₇₅Ga₀.₈₁₂₅N on ZnO(0001)", "substrate": "ZnO", "face": "0001", "method": "VASP 6.6.1, with our DFT code for larger cells. Each layer is strained to the substrate's lattice and relaxed in r²SCAN+rVV10. Its band edges are HSE06's, plus the shift that spin–orbit coupling gives the valence edge in r²SCAN. In the second layer, the runs without and with the coupling were repeated with a tighter solver, and the shift is from those. A superlattice of the two, relaxed in r²SCAN, lines them up. An alloy's conduction edge is the centre of its lowest unfolded valley. For both layers, our DFT code then relaxed the small cell and several random ones of 256 atoms in r²SCAN+rVV10, under the same strain, and calculated their levels in HSE06. The random cells' mean edges take the place of the small cell's. They are lined up with that cell by the mean potential at their atoms. The two programs' energies are matched at the small cell's highest filled and lowest empty levels, and our DFT code's unfolded weights are scaled to match VASP's in the small cell. The superlattice, the spin–orbit shift and the structures that are shown are the small cell's.", "check_against_measurements": {"summary": "Against ten measured wurtzite junctions, all with GaN or ZnO as one side, changes in the barrier for holes were worse than predicting none. That comes from ScAlN on GaN, which missed a second-hand value (Jin et al., 2020, as quoted by Lonergan et al., 2026) by 0.79 eV. Our DFT code gives the same barrier within 0.01, and the cause is unchecked. Scandium was left out of these rules after that was seen. The other nine missed by 0.07 on average, where their measured barriers average only 0.11 and none is over 0.25, so they miss the bar too. Of four barriers for electrons, two came out at about half the measured value, and one at over twice it. Larger barriers are unchecked, and the gaps weren't scored.", "properties": {"barrier for electrons": {"bar": "missed, with only four measured junctions against the six needed, which were 0.18 eV off on barriers that average 0.33", "least_change_taken_as_resolved": "0.35 eV"}, "barrier for holes": {"bar": "missed, with an error in a change of 0.25 eV, or 0.09 without one junction with scandium, where predicting no change has 0.17 and the bar is half of that", "least_change_taken_as_resolved": "0.35 eV"}}, "failed": {"barrier for holes, counting one junction with scandium, which was then left out of the family": "an error in a change of 0.25 eV, against a bar of 0.09 and 0.17 for predicting no change"}}, "limits": "The atoms are at rest and the interfaces abrupt. Each layer is taken as coherent and uniform, whether or not it could be grown so. This method's gaps are mostly too small, by up to about 0.3 eV in cubic III–V compounds, 0.5 in cubic II–VI ones and 0.9 in ZnO, so it can close a narrow gap that is really open. On this polar face the layers' polarisation gives them fields. The barriers are the steps at the interfaces, without those. In both layers, the small cell lines indium up in a chain, which tends to lift and split its top valence levels. That is why the edges are from larger cells. The splitting and the structures that are shown, the superlattice's too, have the chain, and aren't the random alloy's. The random cells' standard errors are only from the scatter between them, and their edges aren't known to have converged with their size. In the first layer, the highest level of some random cells is a tail state with little of Γ's weight, and their band itself lies lower. The line-up is the mean over two cuts of the alloy's cell, of which the first is shown. The check against measurements was made without the larger cells or the tighter solver, so it doesn't test those steps.", "definition": "A barrier is the step in energy that a carrier meets in passing from the first layer into the second, as the mean of the superlattice's two interfaces. For electrons it is the second layer's conduction edge less the first's, and for holes the first layer's valence edge less the second's.", "barriers_eV": {"HSE06": {"electrons": -0.119, "holes": -0.202}, "HSE06 with spin–orbit coupling": {"electrons": -0.119, "holes": -0.202}}, "alignment_as_calculated": "of type I, with both carriers in the second layer, though its smaller barrier is near enough to zero for the method's error to change the type", "fields_along_0001_in_the_superlattices_layers_MV_per_cm": [1.2, -0.7], "first_layer": {"material": "In0.3125Al0.4375Ga0.25N", "cell": "one special quasirandom structure of 32 atoms, and 6 random cells of 256 for its edges", "unstrained_a_by_Vegards_law_A": 3.26, "mean_strain_in_plane_percent": -0.98, "strain_along_growth_axis_percent": 0.83, "mean_tensile_stress_in_plane_GPa": -3.6, "mean_bond_lengths_A": {"Al–N": 1.911, "Ga–N": 1.96, "In–N": 2.107}, "band_gap_eV": {"HSE06": 2.817, "HSE06 with spin–orbit coupling": 2.818}, "standard_errors_of_the_random_cells_mean_eV": {"valence_edge": 0.015, "conduction_edge": 0.003, "gap": 0.017}, "small_cells_HSE06_valleys_above_its_own_conduction_edge_eV": {"Γ": [0.0], "U": [2.2, 2.28, 2.23], "K": [2.94], "M": [3.12, 3.15, 3.2]}, "small_cells_r2SCAN_splitting_of_top_two_valence_bands_by_strain_and_its_low_symmetry_eV": 0.099, "small_cells_own_highest_level_above_the_valence_edge_eV": 0.104, "structure_before_relaxing": {"cell_A": [[6.456, 0.0, 0.0], [-3.228, 5.591, 0.0], [0.0, 0.0, 10.572]], "symbols": ["In", "N", "Al", "N", "Ga", "N", "Al", "N", "Al", "N", "In", "N", "Ga", "N", "Al", "N", "Ga", "N", "Al", "N", "In", "N", "In", "N", "Al", "N", "Ga", "N", "In", "N", "Al", "N"], "positions_A": [[0.0, 1.864, 1.322], [0.0, 1.864, 3.304], [1.614, 0.932, 3.965], [1.614, 0.932, 0.661], [0.0, 1.864, 6.608], [0.0, 1.864, 8.59], [1.614, 0.932, 9.251], [1.614, 0.932, 5.947], [-1.614, 4.659, 1.322], [-1.614, 4.659, 3.304], [0.0, 3.727, 3.965], [0.0, 3.727, 0.661], [-1.614, 4.659, 6.608], [-1.614, 4.659, 8.59], [0.0, 3.727, 9.251], [0.0, 3.727, 5.947], [3.228, 1.864, 1.322], [3.228, 1.864, 3.304], [4.842, 0.932, 3.965], [4.842, 0.932, 0.661], [3.228, 1.864, 6.608], [3.228, 1.864, 8.59], [4.842, 0.932, 9.251], [4.842, 0.932, 5.947], [1.614, 4.659, 1.322], [1.614, 4.659, 3.304], [3.228, 3.727, 3.965], [3.228, 3.727, 0.661], [1.614, 4.659, 6.608], [1.614, 4.659, 8.59], [3.228, 3.727, 9.251], [3.228, 3.727, 5.947]]}, "structure_after_relaxing": {"cell_A": [[6.456, 0.0, 0.0], [-3.228, 5.591, 0.0], [0.0, 0.0, 10.597]], "symbols": ["In", "N", "Al", "N", "Ga", "N", "Al", "N", "Al", "N", "In", "N", "Ga", "N", "Al", "N", "Ga", "N", "Al", "N", "In", "N", "In", "N", "Al", "N", "Ga", "N", "In", "N", "Al", "N"], "positions_A": [[0.04, 1.871, 1.339], [0.013, 1.73, 3.439], [1.592, 0.895, 3.957], [1.71, 0.843, 0.556], [0.014, 1.832, 6.611], [0.129, 1.928, 8.616], [1.621, 0.934, 9.271], [1.53, 0.843, 5.868], [-1.613, 4.68, 1.247], [-1.696, 4.773, 3.141], [-0.037, 3.759, 3.986], [-0.006, 3.868, 0.608], [-1.639, 4.66, 6.677], [-1.637, 4.657, 8.689], [-0.001, 3.732, 9.281], [-0.101, 3.678, 6.099], [3.195, 1.854, 1.362], [3.205, 1.815, 3.36], [4.857, 0.913, 3.915], [4.74, 0.853, 0.83], [3.222, 1.874, 6.584], [3.095, 1.961, 8.718], [4.836, 0.95, 9.331], [4.942, 0.969, 5.811], [1.606, 4.653, 1.311], [1.686, 4.732, 3.214], [3.247, 3.76, 3.856], [3.228, 3.759, 0.688], [1.661, 4.648, 6.661], [1.63, 4.512, 8.777], [3.223, 3.725, 9.363], [3.356, 3.797, 5.791]]}}, "second_layer": {"material": "In0.1875Ga0.8125N", "cell": "one special quasirandom structure of 32 atoms, and 6 random cells of 256 for its edges", "unstrained_a_by_Vegards_law_A": 3.25, "mean_strain_in_plane_percent": -0.68, "strain_along_growth_axis_percent": 0.55, "mean_tensile_stress_in_plane_GPa": -2.5, "mean_bond_lengths_A": {"Ga–N": 1.956, "In–N": 2.104}, "band_gap_eV": {"HSE06": 2.496, "HSE06 with spin–orbit coupling": 2.498}, "standard_errors_of_the_random_cells_mean_eV": {"valence_edge": 0.006, "conduction_edge": 0.004, "gap": 0.01}, "small_cells_HSE06_valleys_above_its_own_conduction_edge_eV": {"Γ": [0.0], "U": [2.51, 2.48, 2.51], "K": [3.51], "M": [3.6, 3.6, 3.6]}, "small_cells_r2SCAN_splitting_of_top_two_valence_bands_by_strain_and_its_low_symmetry_eV": 0.076, "small_cells_own_highest_level_above_the_valence_edge_eV": 0.084, "structure_before_relaxing": {"cell_A": [[6.456, 0.0, 0.0], [-3.228, 5.591, 0.0], [0.0, 0.0, 10.605]], "symbols": ["In", "N", "Ga", "N", "Ga", "N", "Ga", "N", "Ga", "N", "Ga", "N", "Ga", "N", "Ga", "N", "In", "N", "Ga", "N", "Ga", "N", "Ga", "N", "Ga", "N", "In", "N", "Ga", "N", "Ga", "N"], "positions_A": [[0.0, 1.864, 1.326], [0.0, 1.864, 3.314], [1.614, 0.932, 3.977], [1.614, 0.932, 0.663], [0.0, 1.864, 6.628], [0.0, 1.864, 8.617], [1.614, 0.932, 9.279], [1.614, 0.932, 5.965], [-1.614, 4.659, 1.326], [-1.614, 4.659, 3.314], [0.0, 3.727, 3.977], [0.0, 3.727, 0.663], [-1.614, 4.659, 6.628], [-1.614, 4.659, 8.617], [0.0, 3.727, 9.279], [0.0, 3.727, 5.965], [3.228, 1.864, 1.326], [3.228, 1.864, 3.314], [4.842, 0.932, 3.977], [4.842, 0.932, 0.663], [3.228, 1.864, 6.628], [3.228, 1.864, 8.617], [4.842, 0.932, 9.279], [4.842, 0.932, 5.965], [1.614, 4.659, 1.326], [1.614, 4.659, 3.314], [3.228, 3.727, 3.977], [3.228, 3.727, 0.663], [1.614, 4.659, 6.628], [1.614, 4.659, 8.617], [3.228, 3.727, 9.279], [3.228, 3.727, 5.965]]}, "structure_after_relaxing": {"cell_A": [[6.456, 0.0, 0.0], [-3.228, 5.591, 0.0], [0.0, 0.0, 10.62]], "symbols": ["In", "N", "Ga", "N", "Ga", "N", "Ga", "N", "Ga", "N", "Ga", "N", "Ga", "N", "Ga", "N", "In", "N", "Ga", "N", "Ga", "N", "Ga", "N", "Ga", "N", "In", "N", "Ga", "N", "Ga", "N"], "positions_A": [[0.0, 1.859, 1.363], [-0.0, 1.861, 3.505], [1.626, 0.909, 4.06], [1.599, 0.827, 0.518], [0.0, 1.869, 6.627], [-0.0, 1.875, 8.596], [1.606, 0.919, 9.224], [1.617, 0.915, 6.024], [-1.598, 4.676, 1.266], [-1.516, 4.725, 3.245], [-0.0, 3.762, 4.002], [0.0, 3.82, 0.589], [-1.601, 4.654, 6.682], [-1.606, 4.649, 8.62], [-0.0, 3.734, 9.262], [-0.0, 3.74, 5.979], [3.228, 1.845, 1.311], [3.228, 1.756, 3.435], [4.83, 0.909, 4.06], [4.857, 0.827, 0.518], [3.228, 1.85, 6.681], [3.228, 1.866, 8.64], [4.85, 0.919, 9.224], [4.839, 0.915, 6.024], [1.598, 4.676, 1.266], [1.516, 4.725, 3.245], [3.228, 3.764, 4.021], [3.228, 3.836, 0.613], [1.601, 4.654, 6.682], [1.606, 4.649, 8.62], [3.228, 3.744, 9.26], [3.228, 3.728, 6.144]]}}, "superlattice_before_relaxing": {"cell_A": [[6.456, 0.0, 0.0], [-3.228, 5.591, 0.0], [0.0, 0.0, 31.826]], "symbols": ["In", "N", "Al", "N", "Ga", "N", "Al", "N", "Al", "N", "In", "N", "Ga", "N", "Al", "N", "Ga", "N", "Al", "N", "In", "N", "In", "N", "Al", "N", "Ga", "N", "In", "N", "Al", "N", "In", "N", "Al", "N", "Al", "N", "In", "N", "Ga", "N", "Al", "N", "Al", "N", "Ga", "N", "In", "N", "Ga", "N", "Ga", "N", "Ga", "N", "Ga", "N", "Ga", "N", "Ga", "N", "Ga", "N", "In", "N", "Ga", "N", "Ga", "N", "Ga", "N", "Ga", "N", "In", "N", "Ga", "N", "Ga", "N", "In", "N", "Ga", "N", "Ga", "N", "Ga", "N", "In", "N", "Ga", "N", "Ga", "N", "In", "N"], "positions_A": [[0.04, 1.871, 1.339], [0.013, 1.73, 3.439], [1.592, 0.895, 3.957], [1.71, 0.843, 0.556], [0.014, 1.832, 6.611], [0.129, 1.928, 8.616], [1.621, 0.934, 9.271], [1.53, 0.843, 5.868], [-1.613, 4.68, 1.247], [-1.696, 4.773, 3.141], [-0.037, 3.759, 3.986], [-0.006, 3.868, 0.608], [-1.639, 4.66, 6.677], [-1.637, 4.657, 8.689], [-0.001, 3.732, 9.281], [-0.101, 3.678, 6.099], [3.195, 1.854, 1.362], [3.205, 1.815, 3.36], [4.857, 0.913, 3.915], [4.74, 0.853, 0.83], [3.222, 1.874, 6.584], [3.095, 1.961, 8.718], [4.836, 0.95, 9.331], [4.942, 0.969, 5.811], [1.606, 4.653, 1.311], [1.686, 4.732, 3.214], [3.247, 3.76, 3.856], [3.228, 3.759, 0.688], [1.661, 4.648, 6.661], [1.63, 4.512, 8.777], [3.223, 3.725, 9.363], [3.356, 3.797, 5.791], [0.04, 1.871, 11.936], [0.013, 1.73, 14.037], [1.592, 0.895, 14.554], [1.71, 0.843, 11.153], [-1.613, 4.68, 11.844], [-1.696, 4.773, 13.738], [-0.037, 3.759, 14.584], [-0.006, 3.868, 11.205], [3.195, 1.854, 11.959], [3.205, 1.815, 13.958], [4.857, 0.913, 14.512], [4.74, 0.853, 11.428], [1.606, 4.653, 11.909], [1.686, 4.732, 13.811], [3.247, 3.76, 14.453], [3.228, 3.759, 11.286], [0.0, 1.859, 17.258], [-0.0, 1.861, 19.401], [1.626, 0.909, 19.956], [1.599, 0.827, 16.414], [0.0, 1.869, 22.523], [-0.0, 1.875, 24.492], [1.606, 0.919, 25.12], [1.617, 0.915, 21.92], [-1.598, 4.676, 17.162], [-1.516, 4.725, 19.141], [-0.0, 3.762, 19.898], [0.0, 3.82, 16.485], [-1.601, 4.654, 22.578], [-1.606, 4.649, 24.516], [-0.0, 3.734, 25.157], [-0.0, 3.74, 21.875], [3.228, 1.845, 17.207], [3.228, 1.756, 19.331], [4.83, 0.909, 19.956], [4.857, 0.827, 16.414], [3.228, 1.85, 22.576], [3.228, 1.866, 24.535], [4.85, 0.919, 25.12], [4.839, 0.915, 21.92], [1.598, 4.676, 17.162], [1.516, 4.725, 19.141], [3.228, 3.764, 19.917], [3.228, 3.836, 16.508], [1.601, 4.654, 22.578], [1.606, 4.649, 24.516], [3.228, 3.744, 25.156], [3.228, 3.728, 22.04], [0.0, 1.859, 27.879], [-0.0, 1.861, 30.022], [1.626, 0.909, 30.576], [1.599, 0.827, 27.034], [-1.598, 4.676, 27.782], [-1.516, 4.725, 29.761], [-0.0, 3.762, 30.518], [0.0, 3.82, 27.105], [3.228, 1.845, 27.827], [3.228, 1.756, 29.951], [4.83, 0.909, 30.576], [4.857, 0.827, 27.034], [1.598, 4.676, 27.782], [1.516, 4.725, 29.761], [3.228, 3.764, 30.537], [3.228, 3.836, 27.129]]}, "superlattice_after_relaxing": {"cell_A": [[6.456, 0.0, 0.0], [-3.228, 5.591, 0.0], [0.0, 0.0, 31.826]], "symbols": ["In", "N", "Al", "N", "Ga", "N", "Al", "N", "Al", "N", "In", "N", "Ga", "N", "Al", "N", "Ga", "N", "Al", "N", "In", "N", "In", "N", "Al", "N", "Ga", "N", "In", "N", "Al", "N", "In", "N", "Al", "N", "Al", "N", "In", "N", "Ga", "N", "Al", "N", "Al", "N", "Ga", "N", "In", "N", "Ga", "N", "Ga", "N", "Ga", "N", "Ga", "N", "Ga", "N", "Ga", "N", "Ga", "N", "In", "N", "Ga", "N", "Ga", "N", "Ga", "N", "Ga", "N", "In", "N", "Ga", "N", "Ga", "N", "In", "N", "Ga", "N", "Ga", "N", "Ga", "N", "In", "N", "Ga", "N", "Ga", "N", "In", "N"], "positions_A": [[0.011, 1.87, 1.282], [0.016, 1.741, 3.406], [1.6, 0.917, 3.959], [1.725, 0.836, 0.636], [0.023, 1.85, 6.629], [0.13, 1.933, 8.624], [1.619, 0.935, 9.277], [1.53, 0.866, 5.867], [-1.598, 4.692, 1.331], [-1.674, 4.786, 3.199], [-0.014, 3.759, 3.996], [0.009, 3.905, 0.673], [-1.637, 4.677, 6.67], [-1.638, 4.664, 8.681], [-0.004, 3.737, 9.28], [-0.095, 3.691, 6.105], [3.231, 1.832, 1.373], [3.232, 1.82, 3.367], [4.874, 0.94, 3.95], [4.745, 0.835, 0.651], [3.223, 1.889, 6.59], [3.091, 1.962, 8.72], [4.835, 0.956, 9.329], [4.952, 0.991, 5.834], [1.611, 4.69, 1.353], [1.69, 4.777, 3.239], [3.254, 3.776, 3.858], [3.232, 3.77, 0.869], [1.664, 4.664, 6.666], [1.626, 4.517, 8.777], [3.222, 3.729, 9.352], [3.354, 3.809, 5.794], [0.031, 1.869, 11.938], [-0.006, 1.714, 14.044], [1.597, 0.875, 14.509], [1.703, 0.837, 11.159], [-1.624, 4.668, 11.841], [-1.715, 4.737, 13.736], [-0.024, 3.758, 14.564], [-0.015, 3.863, 11.197], [3.193, 1.861, 11.947], [3.199, 1.817, 13.936], [4.831, 0.868, 14.473], [4.734, 0.849, 11.421], [1.607, 4.642, 11.881], [1.689, 4.702, 13.766], [3.219, 3.75, 14.492], [3.226, 3.756, 11.262], [-0.014, 1.761, 17.234], [-0.005, 1.843, 19.388], [1.62, 0.908, 19.963], [1.614, 0.761, 16.368], [-0.001, 1.872, 22.519], [0.0, 1.881, 24.485], [1.602, 0.924, 25.113], [1.618, 0.921, 21.923], [-1.619, 4.652, 17.221], [-1.536, 4.722, 19.181], [-0.003, 3.749, 19.881], [-0.01, 3.778, 16.674], [-1.597, 4.656, 22.57], [-1.603, 4.656, 24.507], [0.0, 3.738, 25.148], [-0.001, 3.737, 21.865], [3.222, 1.815, 17.176], [3.224, 1.742, 19.31], [4.827, 0.907, 19.962], [4.822, 0.765, 16.344], [3.227, 1.85, 22.583], [3.228, 1.869, 24.539], [4.855, 0.924, 25.113], [4.835, 0.92, 21.924], [1.604, 4.655, 17.203], [1.526, 4.724, 19.17], [3.221, 3.739, 19.936], [3.224, 3.816, 16.492], [1.595, 4.656, 22.571], [1.604, 4.656, 24.508], [3.229, 3.752, 25.137], [3.226, 3.726, 22.054], [0.002, 1.875, 27.89], [0.002, 1.884, 30.047], [1.654, 0.913, 30.529], [1.593, 0.839, 27.03], [-1.599, 4.682, 27.762], [-1.521, 4.727, 29.735], [0.005, 3.805, 30.514], [0.002, 3.826, 27.095], [3.23, 1.864, 27.789], [3.233, 1.788, 29.906], [4.811, 0.912, 30.538], [4.867, 0.839, 27.029], [1.603, 4.683, 27.761], [1.528, 4.73, 29.735], [3.23, 3.776, 30.549], [3.23, 3.851, 27.103]]}, "run_times": ["r²SCAN+rVV10 relaxation of the 32-atom cell in our DFT code, 2 runs (32 atoms): 17 to 23 s each on 16 vCPUs (AMD EPYC).", "HSE06 levels of the 32-atom cell in our DFT code, 2 runs (32 atoms): 32 s each on 16 vCPUs (AMD EPYC, Intel Xeon).", "r²SCAN+rVV10 relaxation of a random cell of 256 atoms in our DFT code, 12 runs (256 atoms): 172 to 522 s each on 32 vCPUs (AMD EPYC, Intel Xeon).", "HSE06 levels of a random cell of 256 atoms in our DFT code, 6 runs (256 atoms): 14 to 20 s each on one H200.", "HSE06 levels of a random cell of 256 atoms in our DFT code, 6 runs (256 atoms): 136 to 535 s each on 32 vCPUs (AMD EPYC, Intel Xeon)."]}